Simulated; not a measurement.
{"formula": "K2MgPuSe4", "space_group": "P2/m", "property": "band gap", "method": {"name": "HSE06, without phonons or spin–orbit coupling", "program": "dft", "known_error": "We have no test on such magnets, and in our tests on four magnetic dioxides of actinides HSE06 missed the measured gap by 0.3 eV on average."}, "notes": ["Whether the gap is direct is judged in the zone of the magnetic cell, which is twice as large as the crystal's primitive cell and folds its bands.", "Spin–orbit coupling, which is left out, splits a partly filled f shell, and may change this gap markedly.", "The remaining notes are on the crystal's structure and ground state.", "A partly filled 5f shell has several states in r²SCAN, and a calculation can end in one that is up to 0.1 eV per atom above the lowest, with another gap and another ranking of the magnetic orders.", "r²SCAN puts the filled 5f levels of plutonium too high and the empty ones too low, so the real gap may be much wider than r²SCAN's.", "r²SCAN+rVV10 can choose the wrong magnetic order, or give one to a crystal that really has none."], "caution": "The crystal's structure or ground state is in some doubt; see the notes after the results.", "structure": {"cell": {"a": 7.002, "b": 4.175, "c": 7.911, "beta": 107.72}, "sites": [["K", "1a", 0, 0, 0], ["K", "1e", 0.5, 0.5, 0], ["Mg", "1f", 0, 0.5, 0.5], ["Pu", "1g", 0.5, 0, 0.5], ["Se", "2m", 0.2327, 0, 0.6996], ["Se", "2n", 0.2611, 0.5, 0.2955]], "relaxed_in": "r²SCAN+rVV10", "starting_structure": "a calculated one from the Alexandria database"}, "values": {"band_gap_eV": 1.48, "gap_type": "indirect", "least_direct_gap_eV": 1.58, "band_gap_with_spin_orbit_eV": null}, "ground_state": {"method": "r²SCAN+rVV10", "program": "dft", "energy_above_hull_meV_per_atom": 15, "band_gap_eV": 0.76, "band_gap_with_spin_orbit_eV": 0.63, "magnetic_order": "antiferromagnetic", "kind_of_order_is_decided_in_this_method": false}, "notes_on_the_results": {"notes": ["HSE06 with spin–orbit coupling isn't set up here for magnets. The change that the coupling makes in r²SCAN+rVV10 would leave a gap of 1.35 eV, but what it does to this partly filled shell there needn't hold in HSE06.", "The remaining notes are on the crystal's structure and ground state.", "The ground state's moments on plutonium are the spins alone, without the orbital moments that spin–orbit coupling brings. The real moments on plutonium, and their order, may be quite different, or they may vanish.", "A run with spin–orbit coupling can settle in several states, so it was started both afresh and from the saved density of a run without the coupling. The start from the density gives the values with the coupling, since it ended 18 meV per Pu atom below the fresh start, which had a gap of 0.78 eV. These starts can't rule out a still lower state. Each run that read the density was on the DFT code, and its time includes a repeat of the run that saved it.", "The magnetic order is undecided, since the states that were compared may fill their orbitals differently."]}, "run_times": {"this_property": ["HSE06 single point with band energies, 2 runs (16 atoms, 20 k-points, bands at 8 k-points, spin-polarised): 13 to 18 min each on 16 vCPUs.", "PBEsol+U single point, 2 runs (16 atoms, 6 k-points, spin-polarised): 19 to 32 s each on 4 vCPUs (Intel Xeon).", "PBEsol+U search for the lowest filling of the orbitals (16 atoms, 6 k-points, spin-polarised, light settings): 3.0 min on 4 vCPUs (Intel Xeon).", "Together these used 8.5 vCPU-hours."]}}